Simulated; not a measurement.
{"formula": "LaAu2Ge2", "space_group": "I4/mmm", "property": "sound speeds, the Debye temperature, and rough estimates of the thermal conductivity", "method": {"name": "Christoffel's equation for sound, starting from the crystal as relaxed in AM05", "program": "VASP 6.6.1", "run_in": "AM05", "by_quantity": ["Debye temperature, longitudinal speed of sound, transverse speed of sound: AM05, from the elastic constants"], "in_general": "The elastic constants, from strained cells in the ground state's own method, give the speeds and the Debye temperature. Cahill's model gives the conductivity of a glass, and Slack's formula a rough one for the crystal, with no scattering calculated and the anharmonicity guessed from Poisson's ratio. In our test on 51 measured crystals, with r²SCAN's elastic constants, Slack's was typically off by a factor of 2.6, either way. The ground state's own program gives the stresses. Our own scripts fit the elastic constants to them, and apply the published formulas."}, "structure": {"cell": {"a": 4.413, "c": 10.444}, "sites": [["La", "2a", 0, 0, 0], ["Au", "4d", 0, 0.5, 0.25], ["Ge", "4e", 0, 0, 0.3822]], "relaxed_in": "AM05", "starting_structure": "a calculated one from the Alexandria database"}, "values": {"longitudinal_sound_speed_of_a_polycrystal_in_km/s": 3.75, "shear_sound_speed_of_a_polycrystal_in_km/s": 1.91, "Debye_mean_of_the_sound_speeds_in_km/s": 2.12, "highest_sound_speed_in_any_direction_in_km/s": 3.96, "lowest_sound_speed_in_any_direction_in_km/s": 1.57, "acoustic_impedance_of_a_polycrystal_in_MRayl": 41.6, "Debye_temperature_from_the_elastic_constants_in_K": 231, "least_lattice_thermal_conductivity_at_300_K_by_Cahill's_model_in_W/(m_K)": 0.54, "lattice_thermal_conductivity_at_300_K_by_Slack's_formula_in_W/(m_K)": null}, "notes_on_the_results": {"notes": ["Sound, from the elastic constants by VASP's AM05: in a polycrystal 3.75 km/s lengthwise and 1.91 in shear, from a bulk modulus of 102 GPa, a shear modulus of 40.2 GPa and a density of 11.07 g/cm³. Its acoustic impedance is 41.6 MRayl.", "The three waves' speeds in km/s are 3.79, 2.13 and 1.57 along a; 3.77, 2.13 and 2.13 along c. Over all directions they range from 1.57 to 3.96.", "Debye temperature: 231 K, from a mean speed of 2.12 km/s, which is over the single crystal's directions and weights the slowest waves most.", "Cahill's model gives 0.54 W/(m K) at 300 K for the conductivity that its lattice would have as a glass, which is roughly the least that it could have.", "In AM05 it is a metal, whose electrons carry and scatter heat, so Slack's estimate is left out."]}, "run_times": {"this_calculation": ["The learned potential PET-OMat, finite-difference Hessian to precondition DFT's relaxation, 4 runs (5 atoms): 10 to 19 s each on 4 vCPUs (Intel Xeon), summing to 56 s.", "VASP, AM05 relaxation in a fixed cell for the elastic constants, 4 runs (5 atoms, 15×15×15 k-mesh): from 7.6 min (2 steps) to 78 min (5 steps) on 16 vCPUs, summing to 2.7 h.", "Together these used 43 vCPU-hours."]}}